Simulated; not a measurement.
{"formula": "Fr2KBiF6", "space_group": "Fm-3m", "property": "relaxed structure and formation energy", "method": {"name": "r²SCAN", "program": "dft", "known_error": "On oxides and halides in our tests, it missed measured formation enthalpies by 0.07 eV per atom and volumes by 1% on average."}, "notes": ["A learned potential took the relaxation's first steps, and DFT finished it. No distortion of lower symmetry was looked for, except any that an order of spins or orbitals brings, so the crystal may be unstable against one.", "The values with spin–orbit coupling rest on a further run, with no atom moved. All the others leave it out. In our tests on four compounds of Pb, formation energies lay 0.12 eV per atom below measured enthalpies on average without the coupling, and 0.03 below with it.", "The hull is built from a list of measured and predicted phases of these elements, in the same method. Most of those were relaxed by a learned potential and then loosely by DFT, which in a few left the potential's cell as it was.", "Our list of phases has no other structure of this formula, so none was compared.", "Nearly all the compounds of Fr from which the hull is built are copies of like elements' compounds, so a missing competing phase is likelier than usual.", "Francium has no stable isotope, so this crystal is radioactive.", "Without spin–orbit coupling, the gap in r²SCAN of a compound of Pb, Bi or Po can be far wider than the real one, as it is in PbTe and Bi₂Te₃.", "With spin–orbit coupling a gap in r²SCAN is usually too narrow, so it needn't be nearer the real one than the gap without."], "values": {"formation_energy_eV_per_atom": -2.831, "energy_above_hull_meV_per_atom": 0, "band_gap_eV": 5.38, "gap_is_direct": false, "least_direct_gap_eV": 5.57, "density_g_per_cm3": 5.97, "volume_Å3_per_atom": 22.47, "magnetic_order": "none", "formation_energy_with_spin_orbit_eV_per_atom": -2.772, "band_gap_with_spin_orbit_eV": 4.48, "least_direct_gap_with_spin_orbit_eV": 4.59, "dimensions_of_bonding": 3, "is_polar": false, "nearest_neighbours_Å": {"Bi–F": 2.26, "K–F": 2.56, "Fr–F": 3.42}, "neighbours": {"Fr": "12 F at 3.42 Å [FrF₁₂ cuboctahedron]", "K": "6 F at 2.56 Å [KF₆ octahedron]", "Bi": "6 F at 2.26 Å [BiF₆ octahedron]", "F": "1 Bi at 2.26 Å, 1 K at 2.56 Å and 4 Fr at 3.42 Å"}, "lowest_mixture_of_other_formulas": [{"formula": "Fr3BiF6", "space_group": "P2_1/c", "share_of_atoms": 0.667, "formation_energy_eV_per_atom": -2.777, "structure_is_by_analogy": true}, {"formula": "K2BiF5", "space_group": "Pnma", "share_of_atoms": 0.267, "formation_energy_eV_per_atom": -2.842, "structure_is_from": "the Materials Project"}, {"formula": "KF", "space_group": "Fm-3m", "share_of_atoms": 0.067, "formation_energy_eV_per_atom": -2.929, "structure_is_from": "the Materials Project"}], "energy_above_that_mixture_meV_per_atom": -27}, "structure": {"cell": {"a": 9.65}, "sites": [["Fr", "8c", 0.25, 0.25, 0.25], ["K", "4a", 0, 0, 0], ["Bi", "4b", 0.5, 0.5, 0.5], ["F", "24e", 0.2657, 0, 0]], "relaxed_in": "r²SCAN", "before_relaxation": {"source": "a guess, made by putting other elements into another crystal's structure, with its cell estimated from like compounds, by learned potentials and a fit to DFT's volumes", "space_group": "Fm-3m", "cell": {"a": 9.731}, "sites": [["Fr", "8c", 0.25, 0.25, 0.25], ["K", "4a", 0, 0, 0], ["Bi", "4b", 0.5, 0.5, 0.5], ["F", "24e", 0.2646, 0, 0]]}}, "notes_on_the_results": {"notes": ["The formation energy is relative to bcc Fr (a calculated form, as the solid has never been made), bcc K, rhombohedral Bi and F₂ molecules.", "The relaxed crystal is itself among the listed phases, one built by analogy with a form of Cs₂KBiF₆.", "No moments survive from a start with parallel spins.", "The band gap is indirect, from L to a point near k = (0.44, 0, 0). The least direct gap lies at a point near k = (0.49, 0.01, 0.01). Here k is in the reciprocal axes of the conventional cell."]}, "run_times": {"relaxation_and_ground_state": ["The learned potential PET-MAD, first guess at the structure, which DFT may not use (10 atoms): 11 s on 4 vCPUs (AMD EPYC).", "r²SCAN single point, 3 runs (10 atoms): from 5 s (3×3×3 k-mesh) to 25 s (4×4×4 k-mesh, spin-polarised) on 4 vCPUs (Intel Xeon), summing to 37 s.", "r²SCAN relaxation (10 atoms, 4×4×4 k-mesh, 4 steps): 21 s on 4 vCPUs (Intel Xeon).", "r²SCAN single point with band energies, 3 runs (10 atoms, 4×4×4 k-mesh): from 12 s (bands at 11 k-points) to 17 s (bands at 21 k-points) on 4 vCPUs (Intel Xeon), summing to 45 s.", "r²SCAN+SOC single point with band energies (10 atoms, 3×3×3 k-mesh, bands at 11 k-points): 74 s on 4 vCPUs (Intel Xeon).", "r²SCAN+SOC single point with band energies (10 atoms, 3×3×3 k-mesh, with a search for the band edges over many further k-points): 77 s on 16 vCPUs (Intel Xeon).", "Together these used 33 vCPU-minutes."]}}